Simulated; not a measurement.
{"formula": "In7GaO12", "space_group": "C2/c", "property": "doping limits", "method": {"name": "r²SCAN supercells of the charged native defects, at one k-point, corrected for their size, and set against HSE06's band edges", "program": "VASP 6.6.1, with our DFT code for the band edges and the permittivity, and pydefect 0.10.1 for the correction", "known_error": "Where two crystals' limits differed by 0.75 eV or more, the one with the lower value had reached the higher measured carrier density in 26 of 26 p-type pairs, mostly against three oxides, and 36 of 47 n-type ones, and in wide gaps the limits can be too hopeful by 0.7 eV or more."}, "notes": ["The limits are from vacancies of In, Ga and O; interstitial In, Ga and O; the antisites O on Ga, O on In, Ga on O, In on O, Ga on In and In on Ga. Of the sites of In and O, only three each were calculated. Net charges are in brackets, with any spin. With its electrons paired, each is taken at its usual charges, or, if it has none, at growing charges of both signs, up to one that is too great for it, and beyond 4 only as far as its ions' full charges lead. Unpaired electrons are tried where one of those states has a level for them. A listed state needn't be the defect's stable one anywhere in the gap, and at a high charge may include carriers that the host traps beside it. The supercell has 80 atoms, and its images lie 10.0 Å apart. There, at one mean-value k-point, away from Γ, VASP relaxed 133 defect structures with PBEsol, and then, with r²SCAN, each defect's best at each charge that it held. A relaxation stops, often at its first step in the second functional, once it is predicted to gain under 4 meV more in the first or 8 meV in the second, and that gain is counted. One that runs out of steps may have up to 50 meV left. The size correction (after Kumagai and Oba) uses a static permittivity of 10.8 to 11.0 by axis.", "A limit is the Fermi level at which the first of these native defects costs nothing, and says nothing of whether a dopant dissolves or is shallow.", "The remaining notes are on the crystal's structure and ground state.", "The gap of an oxide of Zn, Cd, In or tetravalent Sn in r²SCAN is often half the real one."], "caution": "Some of these results are doubtful; see the notes after them.", "structure": {"cell": {"a": 14.171, "b": 10.045, "c": 10.043, "beta": 134.84}, "sites": [["In", "4a", 0, 0, 0], ["In", "4e", 0, 0.2204, 0.25], ["In", "4e", 0, 0.7093, 0.25], ["In", "8f", 0.2148, 0.2512, 0.7178], ["In", "8f", 0.2446, 0.4973, 0.5299], ["Ga", "4b", 0, 0.5, 0], ["O", "8f", 0.0841, 0.3729, 0.4545], ["O", "8f", 0.098, 0.1341, 0.7419], ["O", "8f", 0.1269, 0.3665, 0.0392], ["O", "8f", 0.1336, 0.4155, 0.7617], ["O", "8f", 0.1346, 0.1396, 0.2293], ["O", "8f", 0.1398, 0.0983, 0.5065]], "relaxed_in": "r²SCAN", "starting_structure": "an ordered model of a disordered alloy, made by putting other elements into a structure from the Materials Project or the Crystallography Open Database and relaxing it with the learned potential PET-OMat"}, "values": {"host_band_gap_eV": 2.66, "p_type_limit_above_valence_band_eV": 1.1, "n_type_limit_below_conduction_band_eV": -2.03, "growth_for_these_limits": "the best for each doping"}, "ground_state": {"method": "r²SCAN", "program": "our DFT code", "energy_above_hull_meV_per_atom": 19, "magnetic_order": "none"}, "notes_on_the_results": {"notes": ["Aligned by the mean electrostatic potential, HSE06's valence-band top lies 0.73 eV below r²SCAN's, and its conduction-band bottom 0.22 eV above r²SCAN's, whose gap is 1.71 eV with the supercell's settings. The chemical potentials are bounded by the crystal's competing phases, calculated in our DFT code with r²SCAN at 0 K, and by O₂ at 1000 K and 1 bar, with free energies from CODATA and the NIST-JANAF tables. Any lower form of its own formula is ignored. These energies put the crystal 19 meV per atom above its competing phases of other formulas, which is within the functional's error, so it is taken as level with them, which narrows the chemical potentials' range or fixes them.", "p-type limit: 1.10 eV, counted from the valence-band top into the gap. With the Fermi level there, the O vacancy (2+) costs nothing. This is with chemical potentials, counted from the elements at 0 K, of −2.98 eV for In, −3.58 eV for Ga and −1.10 eV for O, in equilibrium with O₂ gas at 1000 K and 1 bar, solid In₂O₃ from the Materials Project and solid InGaO₃ from the Materials Project.", "In that growth, with the Fermi level at the valence-band top, the formation energies, in the order in which the donors would pin it, are −2.20 eV for the O vacancy (2+), −2.34 eV for Ga on O (5+), −1.11 eV for interstitial Ga (3+), −0.74 eV for interstitial In (3+), −0.35 eV for Ga on O (4+, spin 1/2), −0.09 eV for In on O (5+), 0.51 eV for In on O (4+, spin 1/2), 0.39 eV for Ga on O (3+), 1.01 eV for In on O (3+), 0.55 eV for the O vacancy (+, spin 1/2), 1.57 eV for interstitial Ga (2+, spin 1/2), 1.87 eV for interstitial In (2+, spin 1/2), 4.81 eV for O on In (2+, spin 3/2), 6.30 eV for O on Ga (2+, spin 1/2), 4.46 eV for interstitial Ga (+), 4.67 eV for interstitial In (+), 5.48 eV for O on In (+, spin 1) and 6.59 eV for O on Ga (+, spin 1). Around the O vacancy (2+), its nearest Ga (at first 2.05 Å away) moves about 0.25 Å outwards, and its 3 nearest In (at first 2.16 to 2.21 Å away) move about 0.2 Å outwards.", "n-type limit: −2.03 eV, counted from the conduction-band bottom into the gap, and so inside the band. Only with the Fermi level there would the In vacancy (3−) cost nothing. This is with chemical potentials, counted from the elements at 0 K, of 0.00 eV for In, −0.60 eV for Ga and −3.08 eV for O, in equilibrium with elemental In, solid In₂O₃ from the Materials Project and solid InGaO₃ from the Materials Project.", "In that growth, with the Fermi level at the conduction-band bottom, the formation energies, in the order in which the acceptors would pin it, are 6.10 eV for the In vacancy (3−), 4.18 eV for interstitial O (2−), 6.36 eV for the Ga vacancy (3−), 12.40 eV for O on In (5−), 11.88 eV for O on In (4−, spin 1/2), 7.01 eV for the In vacancy (2−, spin 1/2), 7.09 eV for the Ga vacancy (2−, spin 1/2), 10.78 eV for O on In (3−), 11.04 eV for O on Ga (3−), 4.51 eV for interstitial O (−, spin 1/2), 10.59 eV for O on In (2−, spin 1/2), 10.61 eV for O on Ga (2−, spin 1/2), 10.41 eV for O on In (−) and 11.15 eV for O on Ga (−). Where a defect costs more at a greater charge, by these energies it never takes that charge with the Fermi level in the gap. Around the In vacancy (3−), its 6 nearest O (at first 2.17 to 2.21 Å away) move about 0.3 Å outwards.", "HSE06 often falls short in a gap this wide. DD-RSH-CAM, a hybrid whose exact exchange follows the crystal's screening in r²SCAN, puts the band edges 3.8 eV apart, by our DFT code and without spin–orbit coupling. In oxides that is often 0.5 eV or more too wide. With its edges in place of HSE06's, the same defects would give a p-type limit of 2.01 eV and an n-type limit of −1.85 eV. In our tests on four oxides and nitrides, published n-type limits lay within about 0.2 eV of DD-RSH-CAM's, and three p-type ones between the two hybrids'.", "O on Ga (3+) and O on In (3+) are left out, since each doesn't hold that charge here, and takes electrons from the valence band or from distant atoms. Ga on O (+), In on O (+), In on O (2+), O on Ga (5−), O on Ga (4−), Ga on O (−), Ga on In (2−), Ga on In (−), In on O (−), In on Ga (2−) and In on Ga (−) are left out, since each doesn't hold that charge here, and gives electrons to the conduction band or to distant atoms. Whether a defect holds a charge was tested only in PBEsol or r²SCAN, so a state that is left out might be held with the Fermi level between r²SCAN's band edge and HSE06's. The n-type limit lies beyond r²SCAN's own band edge, so such a state could pin the Fermi level sooner. A hole or an electron in a wide orbital that is made of a band's own states is taken to move with that band's edge from r²SCAN to HSE06. The formation energies above include that change, which is 0.22 eV for the O vacancy (+, spin 1/2), 0.44 eV for interstitial Ga (+), 0.22 eV for interstitial Ga (2+, spin 1/2), 0.44 eV for interstitial In (+), 0.22 eV for interstitial In (2+, spin 1/2) and 0.22 eV for Ga on O (4+, spin 1/2). Far inside a band, a charge state that wasn't calculated can form first. So may one that the defect doesn't hold at the band's edge. Such a limit can therefore be too hopeful, by up to about 1 eV."]}, "run_times": {"this_property": ["Our DFT code, r²SCAN single point (40 atoms, 24 k-points): 13 s on 4 vCPUs (AMD EPYC).", "Our DFT code, HSE06 single point with band energies (40 atoms, 3×3×3 k-mesh, bands at 3 k-points): 5.2 min on 32 vCPUs (AMD EPYC).", "Our DFT code, r²SCAN single point with band energies (40 atoms, 32 k-points, bands at 4 k-points): 14 s on 16 vCPUs (AMD EPYC).", "Our DFT code, r²SCAN DFPT Γ-point phonons, permittivity and Born charges with their ground state (40 atoms, 3×3×3 k-mesh, further k-points of its own for the field's response): 6.8 min on 16 vCPUs (AMD EPYC).", "pydefect, finite-size charge corrections, 169 runs: 1 to 3 s each on 4 vCPUs (AMD EPYC), summing to 6.3 min.", "Our DFT code, r²SCAN DFPT permittivity and Born charges with their ground state (40 atoms, 3×3×3 k-mesh, further k-points of its own for the field's response): 5.6 min on 16 vCPUs (AMD EPYC).", "Our DFT code, RPA@r²SCAN dielectric matrix at one q-point with its ground state (40 atoms, 1 k-point, 2,114 empty bands, 100 eV screening cutoff): 70 s on 16 vCPUs (AMD EPYC).", "Our DFT code, DD-RSH-CAM single point (40 atoms, 3×3×3 k-mesh): 3.0 min on 32 vCPUs (AMD EPYC).", "Our DFT code, DD-RSH-CAM's screened stand-in single point with band energies (40 atoms, 3×3×3 k-mesh, bands at 3 k-points): 3.7 min on 32 vCPUs (AMD EPYC).", "Its runs, timed or not, include those on the perfect crystal, and any on an element, but not those behind its hull of competing phases."]}}